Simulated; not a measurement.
{"formula": "Na2NiAlO4", "space_group": "P2/m", "property": "a calculation that gave no result", "of": {"calculation": "magnetocrystalline anisotropy", "settings": {"functional": "r2SCAN", "self-consistent": false}}, "method": {"name": "magnetocrystalline anisotropy, for the crystal as relaxed in r²SCAN+U (U = 2.4 eV on Ni)", "program": "dft"}, "notes": ["The remaining notes are on the crystal's structure and ground state.", "In our tests on oxides, the gap in r²SCAN with a U missed measured ones by 0.5 eV on average, and was about as often too wide as too narrow.", "r²SCAN+U can choose the wrong magnetic order, or give one to a crystal that really has none."], "caution": "The crystal's structure or ground state is in some doubt; see the notes after the results.", "structure": {"cell": {"a": 5.152, "b": 2.839, "c": 5.583, "beta": 109.5}, "sites": [["Na", "1a", 0, 0, 0], ["Na", "1e", 0.5, 0.5, 0], ["Ni", "1f", 0, 0.5, 0.5], ["Al", "1g", 0.5, 0, 0.5], ["O", "2m", 0.2304, 0, 0.6845], ["O", "2n", 0.289, 0.5, 0.299]], "relaxed_in": "r²SCAN+U (U = 2.4 eV on Ni)", "starting_structure": "a calculated one from the Alexandria database"}, "ground_state": {"method": "r²SCAN+U", "program": "dft", "energy_above_hull_meV_per_atom": 25, "magnetic_order": "ferromagnetic", "kind_of_order_is_decided_in_this_method": false}, "notes_on_the_results": {"notes": ["The anisotropy is not settled, since second variation couldn't be solved, and self-consistent runs alone aren't made for an order of so low a symmetry. The finest k-mesh has 192 points, with a smearing of 0.05 eV.", "The remaining notes are on the crystal's structure and ground state.", "The magnetic order is undecided, since the lowest states are too close to rank with confidence.", "The gap depends on the order: in r²SCAN+U and on the same k-points, another state, with opposed spins and no net moment, has a gap that is 0.12 eV wider."]}, "run_times": {"this_calculation": ["r²SCAN single point with force-theorem magnetic anisotropy, stopped by an error (8 atoms, 192 k-points, spin-polarised): 15 s on 16 vCPUs (Intel Xeon).", "r²SCAN single point (8 atoms, 192 k-points, spin-polarised): 45 s on 4 vCPUs (Intel Xeon).", "pymatgen, Ewald sums of magnetic dipoles: 1 s on 4 vCPUs (Intel Xeon).", "Together these used 7.1 vCPU-minutes."]}}